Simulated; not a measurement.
{"formula": "SrSnO3", "space_group": "Cmcm", "property": "point defect", "of": {"defect": "La on Sr's site"}, "method": {"name": "HSE06 supercell at one k-point, with the atoms held where r²SCAN left them after a search in PBEsol, and corrected for its size", "program": "VASP 6.6.1, with our DFT code for the band gap and the permittivities, and pydefect 0.10.1 for the correction"}, "notes": ["Charges from +1 to −1 were calculated, in a supercell of 50 atoms whose images lie 9.5 Å apart. There, at one mean-value k-point, away from Γ, VASP relaxed eleven defect structures with PBEsol, and then, with r²SCAN, the best at each charge that the defect held. A relaxation stops, often at its first step in the second functional, once it is predicted to gain under 4 meV more in the first or 8 meV in the second, and that gain is counted. One that runs out of steps may have up to 50 meV left. The size correction (after Kumagai and Oba) uses a static permittivity of 11.0 to 13.3 by axis.", "Only the nearest neighbours are listed, so longer bonds may be left out.", "The remaining notes are on the crystal's structure and ground state.", "The gap in r²SCAN is typically 20 to 30% too narrow, by our tests."], "caution": "Some of these results are doubtful; see the notes after them.", "structure": {"cell": {"a": 3.187, "b": 10.78, "c": 7.706}, "sites": [["Sr", "4c", 0, 0.2562, 0.25], ["Sn", "4a", 0, 0, 0], ["O", "4c", 0, 0.9337, 0.25], ["O", "8f", 0, 0.3748, 0.5489]], "relaxed_in": "r²SCAN", "starting_structure": "a calculated one from the Alexandria database"}, "values": {"host_band_gap_eV": 4.13, "stable_charges": [1, 0], "transition_levels": [{"charges": "+1/0", "above_valence_band_eV": 4.09, "below_conduction_band_eV": 0.03, "kind": "shallow donor"}]}, "ground_state": {"method": "r²SCAN", "program": "our DFT code", "energy_above_hull_meV_per_atom": 68, "magnetic_order": "none"}, "notes_on_the_results": {"notes": ["VASP then ran HSE06 on two of the defect's structures and on the perfect cell, with the atoms held. Those are the states that were stable in r²SCAN or might become so, with any other spin that lay lowest in PBEsol but that neither of the two could hold, and the hybrid hasn't tested any other charge. The valence-band top is the perfect cell's highest level, moved by r²SCAN's step from its k-point to the true top, and the gap of 4.1 eV is HSE06's by our DFT code. These values leave out spin–orbit coupling, which hardly changes the ground state's gap.", "As the Fermi level rises through the gap, the defect's charge goes from +1 to 0. (+1/0) is shallow: no deeper state of its electron was found, and a hydrogen-like model with a calculated band mass of 0.34 free-electron masses binds it by roughly 0.034 eV. No negative state was found to be stable in the gap.", "Counting from the valence-band top, the study from r²SCAN's energies, in the same gap, has (+1/0) shallow, about 0.034 eV from the conduction-band bottom by a hydrogen-like model.", "At a charge of +1, it has 8 O at 2.43 to 2.59 Å, where Sr had 8 O at 2.49 to 2.63 Å.", "In HSE06 some of the charge is in a band at a charge of 0, so that state is left out.", "Where La has a partly filled d or f shell, its levels are less sure, since its structures and spins come from semilocal functionals, and a hybrid too can misplace such a shell. At a charge of −1 the extra electrons spread widely from each of the search's usual starting structures that settled in PBEsol, whose conduction band lies too low. So four distorted starting structures were relaxed again at a k-point where that band lies 0.61 eV higher. The lowest structure that kept those electrons localised was relaxed in r²SCAN at the usual k-point, and kept them there too.", "These further numbers aren't settled. A state at a charge of 0 isn't counted, since some of the charge is in a band. If it is counted, then by HSE06's own states, at +1 and 0, (+1/0) lies 0.54 eV inside the conduction band. The energy of so spread an electron depends on the cell. At its one k-point, the perfect crystal's lowest empty level lies 0.88 eV above the conduction-band bottom, and the electron gains up to 0.20 eV by exchange with itself.", "A shallow level's depth isn't the hybrid's own, since the model takes its mass and permittivity from the study in r²SCAN. HSE06 often makes so wide a gap too narrow, by a few tenths of an eV or, in the widest, by over 2 eV, so levels may lie further from one edge or both than is given, and one just inside the true gap may be missed.", "The remaining notes are on the crystal's structure and ground state.", "The crystal lies 68 meV per atom above another structure of this formula, a measured one (COD 9014162) in space group Pnma."], "on_the_method": {"known_error": "Twenty donors' levels were 0.13 eV from measured ones on average, but the eight deeper than 0.1 eV were 0.3 off and the worst 1.2."}}, "run_times": {"this_property": ["Our DFT code, r²SCAN single point (10 atoms, 80 k-points): 4 s on 4 vCPUs (AMD EPYC).", "Our DFT code, HSE06 single point with band energies (10 atoms, 48 k-points, bands at 1 k-point): 31 s on 16 vCPUs (Intel Xeon).", "Our DFT code, r²SCAN single point with band energies (10 atoms, 144 k-points, bands at 4 k-points): 9 s on 4 vCPUs (Intel Xeon).", "Our DFT code, r²SCAN DFPT Γ-point phonons, permittivity and Born charges with their ground state (10 atoms, 80 k-points, further k-points of its own for the field's response): 31 s on 16 vCPUs (Intel Xeon).", "pydefect, finite-size charge corrections, 18 runs: 1 to 2 s each on 4 vCPUs (AMD EPYC), summing to 29 s.", "Its runs, timed or not, include those on the perfect crystal, and the semilocal search for the defect's structures."]}}